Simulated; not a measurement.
{"formula": "CaAl2Te4", "space_group": "P4/nbm", "property": "point defect", "of": {"defect": "Li on Ca's site"}, "method": {"name": "r²SCAN+rVV10 supercell at one k-point, searched from several starting structures in PBEsol, corrected for its size, and set against HSE06's band edges", "program": "VASP 6.6.1, with our DFT code for the band edges and the permittivity, and pydefect 0.10.1 for the correction", "known_error": "Twenty-four acceptors' levels were 0.26 eV from measured ones on average, and mostly too deep; formation energies were 0.5 eV off for Schottky and Frenkel pairs, nearly all in halides, and a like calculation of neutral oxygen vacancies was 0.8 eV off."}, "notes": ["Charges from +1 to −1 were calculated, in a supercell of 56 atoms whose images lie 13.2 Å apart. There, at one mean-value k-point, away from Γ, VASP relaxed eleven defect structures with PBEsol, and then, with r²SCAN+rVV10, the best at each charge that the defect held. A relaxation stops, often at its first step in the second functional, once it is predicted to gain under 4 meV more in the first or 8 meV in the second, and that gain is counted. One that runs out of steps may have up to 50 meV left. The size correction (after Kumagai and Oba) uses a static permittivity of 12.2 to 12.9 by axis.", "Only the nearest neighbours are listed, so longer bonds may be left out.", "The remaining notes are on the crystal's structure and ground state.", "The gap in r²SCAN+rVV10 is typically 20 to 30% too narrow, by our tests.", "With spin–orbit coupling a gap in r²SCAN+rVV10 is usually too narrow, so it needn't be nearer the real one than the gap without."], "caution": "Some of these results are doubtful; see the notes after them.", "structure": {"origin_choice": 2, "cell": {"a": 8.08, "c": 6.703}, "sites": [["Ca", "2a", 0.25, 0.25, 0], ["Al", "2c", 0.75, 0.25, 0], ["Al", "2d", 0.75, 0.25, 0.5], ["Te", "8m", 0.0725, 0.9275, 0.2474]], "relaxed_in": "r²SCAN+rVV10", "starting_structure": "a calculated one, made by putting other elements into a structure from the Materials Project or the Crystallography Open Database and relaxing it with the learned potential PET-OMat"}, "values": {"host_band_gap_eV": 1.98, "stable_charges": [0, -1], "transition_levels": [{"charges": "0/-1", "above_valence_band_eV": 0.04, "below_conduction_band_eV": 1.93, "kind": "shallow acceptor"}], "formation_energy_with_fermi_level_at_valence_band_top_eV": {"0": 1.3, "-1": 1.34}, "formation_energy_with_fermi_level_in_mid_gap_eV": 0.35, "growth_for_these_energies": {"favours_the_defect": "most", "chemical_potentials_from_elements_at_0_K_eV": {"Li": -1.98, "Ca": -3.83}, "in_equilibrium_with": ["the phases into which the crystal would decompose, in its place", "solid Al₂Te₃ from the Materials Project", "solid CaTe from the Materials Project", "solid Al₂Te₅ from the Materials Project", "solid LiAlTe₂ from the Materials Project"]}}, "ground_state": {"method": "r²SCAN+rVV10", "program": "our DFT code", "energy_above_hull_meV_per_atom": 7, "magnetic_order": "none"}, "notes_on_the_results": {"notes": ["Aligned by the mean electrostatic potential, HSE06's valence-band top lies 0.25 eV below r²SCAN+rVV10's, and its conduction-band bottom 0.05 eV above r²SCAN+rVV10's, whose gap is 1.69 eV with the supercell's settings. These values leave out spin–orbit coupling, which narrows the ground state's gap by 0.12 eV. Unless it is said below, a deep level stays put while those edges move, so its depth changes by that edge's shift.", "The level (0/−1) is shallow: no deeper state of its hole was found by a search that began in PBEsol, and a hydrogen-like model with a calculated band mass of 0.5 free-electron masses binds it by roughly 0.045 eV.", "At a charge of −1, it has 4 Te at 3.00 Å and 4 Al at 4.21 Å, where Ca had 8 Te at 3.41 Å and 4 Al at 4.04 Å (of which 4 Te are now 4.25 to 4.27 Å away), and lies 1.3 Å off the site.", "These energies put the crystal 7 meV per atom above its competing phases of other formulas, which is within the functional's error, so it is taken as level with them, which narrows the chemical potentials' range or fixes them.", "With the Fermi level at the valence-band top, the formation energy is 1.57 eV at a charge of +1. By these runs that charge is never stable, and in a larger cell the defect may not keep it.", "With the Fermi level less than 0.64 eV below the conduction-band bottom its energy is below zero, so it would form until it had pushed the Fermi level back."]}, "run_times": {"this_property": ["Our DFT code, r²SCAN single point, 2 runs (14 atoms): 10 s (24 k-points) and 15 s (96 k-points) on 4 vCPUs (AMD EPYC).", "Our DFT code, r²SCAN single point with band energies (14 atoms, 24 k-points, bands at 53 k-points): 12 s on 16 vCPUs (AMD EPYC).", "Our DFT code, r²SCAN single point with band energies (14 atoms, 24 k-points, bands at 28 k-points): 20 s on 4 vCPUs (AMD EPYC).", "Our DFT code, HSE06 single point with band energies (14 atoms, 36 k-points, bands at 1 k-point): 53 s on 16 vCPUs (AMD EPYC).", "Our DFT code, r²SCAN single point with band energies (14 atoms, 54 k-points, bands at 4 k-points): 14 s on 4 vCPUs (Intel Xeon).", "Our DFT code, r²SCAN DFPT Γ-point phonons, permittivity and Born charges with their ground state (14 atoms, 36 k-points, further k-points of its own for the field's response): 1.8 min on 16 vCPUs (Intel Xeon).", "pydefect, finite-size charge corrections, 10 runs: 2 to 4 s each on 4 vCPUs (Intel Xeon), summing to 33 s.", "Its runs, timed or not, include those on the perfect crystal, and any on an element, but not those behind its hull of competing phases."]}}